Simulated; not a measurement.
{"formula": "GaWMoO6", "space_group": "Pc", "property": "effective masses", "method": {"name": "r²SCAN+U without spin–orbit coupling or phonons, as the bare bands' conductivity masses, averaged over each edge's carriers at 300 K", "program": "The DFT code and BoltzTraP2 26.3.1"}, "notes": ["A carrier's mass is the harmonic mean over directions.", "The distance to the next band is the least at one k-point, among the states within 0.1 eV of the edge.", "Spin–orbit coupling on its heavy atoms can change the masses markedly.", "The moments are held in their order, which a real crystal may have lost at 300 K. Another order, even of nearly the same energy, can halve or double a heavy mass.", "These masses can depend strongly on the U, and with the same U two codes differed by a quarter in one of our tests. Real carriers in such a crystal may hop as small polarons, which are left out.", "Coordinates of k are in the reciprocal axes of the conventional cell.", "The remaining notes are on the crystal's structure and ground state.", "The gap in r²SCAN+U may be too narrow, but a U on Mo or W can also open a gap in a crystal that is really a metal.", "The magnetic orders were compared without spin–orbit coupling, which is strong on W, and can change which is lowest.", "r²SCAN+U can choose the wrong magnetic order, or give one to a crystal that really has none.", "With a U, an order of the d orbitals can distort a crystal far more than it really does."], "caution": "Some of these results are doubtful; see the notes after them.", "values": {"electron_mass_mₑ": 3.0, "electron_masses_by_direction_mₑ": {"at 9° from a": 2.1, "along b": 2.3, "at 9° from the normal to the ab plane": 9.7}, "electron_density_of_states_mass_mₑ": 4.4, "effective_density_of_conduction_states_at_300_K_per_cm3": 2.3e+20, "conduction_bottom_at": "zone-boundary point k = (0.5, 0, 0)", "distance_to_the_next_conduction_band_of_its_spin_eV": 0.85, "hole_mass_mₑ": 8.3, "hole_masses_by_direction_mₑ": {"along b": 7.4, "at 18° from c": 8.7, "at 18° from the normal to the bc plane": 8.9}, "hole_density_of_states_mass_mₑ": 8.9, "effective_density_of_valence_states_at_300_K_per_cm3": 6.6e+20, "valence_top_at": "zone-boundary point k = (0, 0, 0.5)", "distance_to_the_next_valence_band_of_its_spin_eV": 0.15}, "structure": {"cell": {"a": 4.598, "b": 4.6, "c": 10.345, "beta": 115.74}, "sites": [["Ga", "2a", 0, 0.2484, 0], ["W", "2a", 0.3285, 0.2532, 0.3336], ["Mo", "2a", 0.665, 0.247, 0.6641], ["O", "2a", 0.0444, 0.0411, 0.838], ["O", "2a", 0.2966, 0.4573, 0.4951], ["O", "2a", 0.3586, 0.0571, 0.1658], ["O", "2a", 0.6353, 0.4482, 0.8342], ["O", "2a", 0.7005, 0.0561, 0.4988], ["O", "2a", 0.9744, 0.4424, 0.1663]], "relaxed_in": "r²SCAN+U (U = 3 eV on W and 2.7 eV on Mo)", "starting_structure": "a calculated one from the Alexandria database"}, "ground_state": {"method": "r²SCAN+U", "program": "dft", "energy_above_hull_meV_per_atom": 39, "magnetic_order": "antiferromagnetic"}, "notes_on_the_results": {"notes": ["HSE06 puts the valence top at zone-boundary point k = (0.5, 0, 0), so the holes' masses may differ from these.", "The remaining notes are on the crystal's structure and ground state.", "The crystal's relaxation began in space group P4_2nm with 18 atoms in the primitive cell, and didn't keep that symmetry.", "A U works against bonds between atoms of Mo or W, and favours moments in their place: in our tests with r²SCAN, it removed the pairs of MoO₂'s measured structure, and took the real La₂Mo₂O₇ from 9 to 67 meV per atom above the hull. Here such atoms have moments and lie near enough to bond, so those moments, the structure and any gap may be false, and the crystal may seem more stable than it is."], "on_the_method": {"known_error": "We have no test on magnets or on bands as narrow as its holes', whose masses depend strongly on the functional and the U, and whose real carriers often hop as small polarons."}}, "run_times": {"this_property": ["r²SCAN+U single point with band energies, 5 runs (18 atoms, 196 k-points, spin-polarised): from 55 s (bands at 146 k-points) to 91 s (bands at 320 k-points) on 16 vCPUs (AMD EPYC), summing to 6.4 min.", "BoltzTraP2, band interpolation and Boltzmann transport (18 atoms, 6 bands, 667 irreducible k-points): 13 s on 4 vCPUs (AMD EPYC).", "Together these used 1.7 vCPU-hours."]}}